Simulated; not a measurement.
{"formula": "NaYb(BH4)4", "space_group": "C2/c", "property": "band gap and magnetic moments under pressure", "method": {"name": "r²SCAN, from cells of slightly less and more volume with the shape and atoms relaxed, at 0 K", "program": "dft", "known_error": "In our tests of r²SCAN on nine mostly stiff crystals without moments, the gap's dE/d ln V was on average 1.0 eV from the measured one and its dE/dP 7 meV per GPa, though a soft crystal's error per GPa can be many times that, and those tests say nothing of a magnet's slopes."}, "notes": ["The slopes leave out spin–orbit coupling, which can change them.", "The remaining notes are on the crystal's structure and ground state.", "r²SCAN binds trivalent Yb too weakly, by about 0.6 eV for each Yb atom beyond its usual error, and divalent YbCl₂ by 0.4, in our tests against measurement. It also puts Yb's filled 4f levels too high, which narrows the gap of a compound of divalent Yb or closes it.", "Beside the open 4f shell of trivalent Ce, Eu or Yb, the gap in r²SCAN usually opens at the 4f levels, and was 4 to 8 times too narrow in our tests on five oxides.", "With spin–orbit coupling a gap in r²SCAN is usually too narrow, so it needn't be nearer the real one than the gap without.", "r²SCAN can choose the wrong magnetic order, or give one to a crystal that really has none."], "caution": "Some of these results are doubtful; see the notes after them.", "structure": {"cell": {"a": 8.362, "b": 11.994, "c": 8.875, "beta": 90.49}, "sites": [["Na", "4a", 0, 0, 0], ["Yb", "4e", 0, 0.3521, 0.25], ["B", "8f", 0.0174, 0.2338, 0.4697], ["B", "8f", 0.2381, 0.4677, 0.2382], ["H", "8f", 0.011, 0.332, 0.9987], ["H", "8f", 0.0349, 0.1801, 0.5824], ["H", "8f", 0.0934, 0.2013, 0.1117], ["H", "8f", 0.1304, 0.494, 0.6585], ["H", "8f", 0.1397, 0.2342, 0.3928], ["H", "8f", 0.1421, 0.0226, 0.2697], ["H", "8f", 0.1881, 0.464, 0.3683], ["H", "8f", 0.2394, 0.1298, 0.8006]], "relaxed_in": "r²SCAN", "starting_structure": "a measured one from the Crystallography Open Database"}, "values": {"gap_slope_with_pressure_meV_per_GPa": -45.1, "gap_slope_with_log_volume_eV": 0.32, "least_direct_gap_slope_with_log_volume_eV": 0.31, "log_moment_slope_with_log_volume": null, "hydrostatic_bulk_modulus_GPa": 7.0}, "ground_state": {"method": "r²SCAN", "program": "dft", "energy_above_hull_meV_per_atom": 36, "band_gap_eV": 0.83, "band_gap_with_spin_orbit_eV": 0.69, "magnetic_order": "ferromagnetic", "kind_of_order_is_decided_in_this_method": false}, "notes_on_the_results": {"notes": ["With 2% less and more volume (steps of 0.02 in ln V), and the shape and atoms relaxed, in the same magnetic order, the pressure changes by +0.15 and −0.13 GPa, which is a bulk modulus of 7.0 GPa. Each 1% of volume changes a by 0.12%, b by 0.31% and c by 0.57%, and the angles too.", "The r²SCAN gap changes by −6 meV when squeezed and by +6 meV when stretched, so dE/d ln V is 0.32 eV and dE/dP is −45.1 meV per GPa.", "The least direct gap changes by −6 meV when squeezed and by +6 meV when stretched, so its dE/d ln V is 0.31 eV and its dE/dP is −44.6 meV per GPa.", "The moments are too weak for a slope, at 0.048 μB per atom. From the squeezed cell to the stretched one, the integral of the spin density's size is 0.048, 0.048 and 0.048 μB per atom.", "A slope of under 1 eV in the volume is within the method's error, so even its sign is unsure.", "The remaining notes are on the crystal's structure and ground state.", "The crystal's relaxation began in space group Cmcm with 44 atoms in the primitive cell, and didn't keep that symmetry.", "The magnetic order is undecided, since the lowest states are too close to rank with confidence.", "The gap depends on the order: in r²SCAN and on the same k-points, another state, with opposed spins and no net moment, has a gap that is 0.07 eV wider."]}, "run_times": {"this_property": ["r²SCAN relaxation in a fixed cell, 11 runs (88 atoms, 45 k-points, spin-polarised): from 2.8 min (1 step) to 19 min (8 steps) on 16 vCPUs (AMD EPYC), summing to 1.7 h.", "r²SCAN single point, 2 runs (44 atoms, 90 k-points, spin-polarised): 86 to 97 s each on 16 vCPUs (AMD EPYC).", "r²SCAN single point with band energies, 3 runs (44 atoms, 90 k-points, bands at 52 k-points, spin-polarised): 80 s to 2.2 min each on 16 vCPUs (AMD EPYC), summing to 5.6 min.", "Together these used 30 vCPU-hours."]}}